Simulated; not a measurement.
{"formula": "BaIn2P2", "space_group": "P2_1/m", "property": "spin–orbit splittings at the band edges", "method": {"name": "r²SCAN with spin–orbit coupling", "program": "dft", "known_error": "In our tests on 11 semiconductors with no atom heavier than tellurium, r²SCAN's split-off energies were typically 5% under the measured ones (in Carrier and Wei, arXiv:cond-mat/0403409), while its gaps are usually too narrow, and its spin splittings have had only one test against measurement (Sakano et al., arXiv:1205.3005)."}, "notes": ["The bands, and so the gap, were made self-consistent with spin–orbit coupling, with no atom moved.", "The crystal has an inversion, which with time reversal keeps every level twofold, so no band's spins are split.", "Coordinates of k are in the reciprocal axes of the conventional cell."], "caution": "The crystal's structure or ground state is in some doubt; see the notes after the results.", "values": {"r²SCAN_gap_without_the_coupling_eV": 0.71, "r²SCAN_gap_with_the_coupling_eV": 0.71, "valence_top_at": "near k = (0.42, 0, −0.54)", "conduction_bottom_at": "zone-boundary point k = (0.5, 0, −0.5)", "valence_spin_splitting_meV": 0, "valence_spin_splitting_coefficient_α_eV_Å": 0, "conduction_spin_splitting_meV": 0, "conduction_spin_splitting_coefficient_α_eV_Å": 0}, "structure": {"cell": {"a": 10.015, "b": 4.187, "c": 13.033, "beta": 95.31}, "sites": [["Ba", "2e", 0.0525, 0.25, 0.344], ["Ba", "2e", 0.66, 0.25, 0.9106], ["In", "2e", 0.0525, 0.25, 0.9041], ["In", "2e", 0.2724, 0.25, 0.7828], ["In", "2e", 0.4541, 0.25, 0.3365], ["In", "2e", 0.6872, 0.25, 0.467], ["P", "2e", 0.1079, 0.25, 0.1053], ["P", "2e", 0.1755, 0.25, 0.5888], ["P", "2e", 0.5773, 0.25, 0.1629], ["P", "2e", 0.7036, 0.25, 0.6669]], "relaxed_in": "r²SCAN+rVV10", "starting_structure": "a measured one from the Crystallography Open Database"}, "ground_state": {"method": "r²SCAN+rVV10", "program": "dft", "energy_above_hull_meV_per_atom": 0, "magnetic_order": "none"}, "notes_on_the_results": {"notes": ["Without the coupling, neither edge is a threefold level that lies clear of the other bands, so no split-off energy is given.", "The remaining notes are on the crystal's structure and ground state.", "Learned potentials relaxed some other structures of this formula and put them higher, and DFT didn't calculate them, so one may still be lower.", "At its size, the gap in r²SCAN+rVV10 is typically 20 to 40% too narrow, by our tests, and can be under half the real one."]}, "run_times": {"this_property": ["r²SCAN single point (20 atoms, 20 k-points): 11 s on 4 vCPUs (AMD EPYC).", "r²SCAN single point (20 atoms, 72 k-points): 12 s on 16 vCPUs (AMD EPYC).", "r²SCAN single point with band energies, 3 runs (20 atoms, 48 k-points): from 9 s (bands at 17 k-points) to 27 s (bands at 99 k-points) on 16 vCPUs (AMD EPYC), summing to 45 s.", "r²SCAN+SOC single point with band energies (20 atoms, 30 k-points, with a search for the band edges over many further k-points): 57 s on 16 vCPUs (AMD EPYC).", "Together these used 31 vCPU-minutes."]}}